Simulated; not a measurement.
{"formula": "PrGa2Al2", "space_group": "I4/mmm", "property": "relaxed structure and formation energy", "method": {"name": "r²SCAN", "program": "our DFT code", "known_error": "On compounds of trivalent lanthanides with 4f in the core in our tests, it missed measured volumes by 1.5% and five formation enthalpies by 0.1 eV per atom on average. Its competing phases and elements may have used one too. Put on one zero, their energies agreed within 0.13 meV per atom in nine of ten, but about one magnetic run in fifty ended in another state."}, "notes": ["A learned potential took the relaxation's first steps, and DFT finished it. No distortion of lower symmetry was looked for, except any that an order of spins or orbitals brings, so the crystal may be unstable against one.", "The hull is built from a list of measured and predicted phases of these elements, in the same method. Most of those were relaxed by a learned potential and then loosely by DFT, which in a few left the potential's cell as it was.", "The states at the Fermi level are averaged over about 0.1 eV.", "The formation energy is relative to double hcp Pr, α-Ga and fcc Al.", "Our list of phases has no other structure of this formula, so none was compared.", "Pr is calculated as trivalent, with its 4f electrons held in the core, so their moment and levels are left out. Its PAW file is pslibrary's, regenerated with an added f projector that was set by agreement with VASP.", "Holding 4f in the core leaves false steps in formation energy from one lanthanide to the next. The energy above the hull mostly cancels these steps. A frozen 4f shell overstates the lanthanides' contraction. In our r²SCAN tests against measured cells, insulators' volumes were typically 2% too large with Pr or Nd and 1 to 2% too small with Dy to Tm, against 0.5% too large with Y, La or Lu."], "values": {"formation_energy_eV_per_atom": -0.51, "energy_above_hull_meV_per_atom": 1, "band_gap_eV": 0.0, "states_at_fermi_level_per_eV_per_atom": 0.41, "unenhanced_sommerfeld_coefficient_mJ_per_K2_per_mol_of_atoms": 0.96, "density_g_per_cm3": 5.6, "volume_Å3_per_atom": 19.83, "magnetic_order_without_4f_moments": "none", "dimensions_of_bonding": 3, "is_polar": false, "nearest_neighbours_Å": {"Ga–Ga": 2.5, "Ga–Al": 2.61, "Pr–Ga": 3.23}, "neighbours": {"Pr": "8 Ga at 3.23 Å and 8 Al at 3.50 Å", "Ga": "1 Ga at 2.50 Å, 4 Al at 2.61 Å and 4 Pr at 3.23 Å", "Al": "4 Ga at 2.61 Å, 4 Al at 2.98 Å and 4 Pr at 3.50 Å [distorted cuboctahedron]"}, "lowest_mixture_of_other_formulas": [{"formula": "PrGa2Al", "space_group": "Pnma", "share_of_atoms": 0.8, "formation_energy_eV_per_atom": -0.639, "structure_is_from": "Alexandria"}, {"formula": "Al", "share_of_atoms": 0.2}], "energy_above_that_mixture_meV_per_atom": 1}, "structure": {"cell": {"a": 4.216, "c": 11.159}, "sites": [["Pr", "2a", 0, 0, 0], ["Ga", "4e", 0, 0, 0.3878], ["Al", "4d", 0, 0.5, 0.25]], "relaxed_in": "r²SCAN", "before_relaxation": {"source": "a calculated one from the Materials Project", "space_group": "I4/mmm", "cell": {"a": 4.201, "c": 11.222}, "sites": [["Pr", "2a", 0, 0, 0], ["Ga", "4e", 0, 0, 0.3879], ["Al", "4d", 0, 0.5, 0.25]]}}, "notes_on_the_results": {"notes": ["The relaxed crystal is itself among the listed phases, one from the Materials Project, and the Materials Project or the COD lists a sample in its space group.", "No lower state came from starting with parallel or opposed spins."]}, "run_times": {"relaxation_and_ground_state": ["The learned potential PET-OMat, first guess at the structure, which DFT may not use (5 atoms): 8 s on 4 vCPUs (Intel Xeon).", "Our DFT code, r²SCAN single point, 9 runs: from 6 s (5 atoms, 392 k-points, light settings) to 12 s (10 atoms, 196 k-points, spin-polarised, light settings) on 4 vCPUs (AMD EPYC), summing to 77 s.", "Our DFT code, r²SCAN single point (10 atoms, 288 k-points, spin-polarised, light settings): 11 s on 16 vCPUs (AMD EPYC).", "Our DFT code, r²SCAN relaxation (5 atoms, 400 k-points, 6 steps): 12 s on 4 vCPUs (AMD EPYC).", "Our DFT code, r²SCAN single point with band energies (5 atoms, 512 k-points, bands at 187 k-points): 8 s on 4 vCPUs (AMD EPYC).", "Together these used 9.9 vCPU-minutes."]}}